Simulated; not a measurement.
{"material": "amorphous Al₇₉Hf₂₁ oxynitride with 46% N", "nominal_atomic_percent": {"Al": 34.28, "Hf": 9.11, "N": 26.04, "O": 30.57}, "how_its_cells_were_made": "The learned potential PET-MAD-S 1.6 cooled 6 melts of about 98 atoms (starting temperature 3800 to 4500 K) at 84 to 99 K/ps, with its pressure corrected to DFT's, to 45% of their starting temperature, and then to 300 K in a few ps. VASP, in r²SCAN+rVV10 without spin, then relaxed each glass's atoms and volume at 0 K. Springs kept the hot anions from pairing. So fast a quench leaves more disorder than a real glass has, and the composition may really crystallise or unmix.", "cell": "Number 6 of 6. One cell's values scatter about the glass's.", "atoms_in_the_cell": {"Al": 34, "Hf": 9, "N": 26, "O": 30}, "structure": {"method": "A learned potential's quench, last relaxed in r²SCAN+rVV10 by our DFT code.", "cubic_cell_side_angstrom": 10.368, "positions_angstrom": {"Al": [[9.43, 8.81, 1.91], [6.75, 8.5, 0.72], [4.95, 6.12, 7.21], [7.74, 3.07, 0.21], [5.2, 1.8, 0.86], [7.32, 8.51, 6.83], [3.12, 5.67, 5.14], [0.03, 6.81, 10.02], [0.22, 0.13, 3.61], [2.19, 8.94, 9.04], [8.07, 1.3, 2.59], [6.89, 0.72, 8.61], [1.75, 8.1, 3.91], [2.0, 2.89, 8.12], [0.37, 4.14, 9.86], [4.02, 8.65, 6.38], [10.13, 3.85, 3.03], [1.79, 10.3, 6.62], [8.08, 5.78, 2.13], [5.4, 4.68, 1.43], [4.07, 0.92, 8.29], [0.88, 2.22, 5.13], [7.54, 3.6, 7.47], [5.78, 5.32, 4.24], [7.42, 5.76, 9.57], [3.94, 7.28, 2.59], [8.21, 3.84, 4.78], [4.65, 6.85, 10.01], [10.35, 7.85, 7.19], [2.31, 5.85, 9.01], [4.07, 3.23, 6.06], [8.85, 9.29, 9.2], [5.05, 3.81, 8.94], [1.37, 5.6, 2.14]], "Hf": [[6.43, 8.69, 3.62], [10.2, 4.74, 6.64], [9.52, 1.07, 7.15], [0.25, 1.16, 0.26], [9.25, 6.92, 4.32], [3.63, 9.67, 0.92], [3.16, 2.86, 3.29], [6.18, 0.9, 5.54], [3.5, 10.37, 4.02]], "N": [[6.84, 2.58, 8.98], [1.32, 1.71, 6.85], [1.75, 1.34, 3.71], [4.86, 4.92, 5.78], [7.88, 7.78, 2.1], [5.14, 9.49, 5.07], [3.84, 2.77, 7.89], [2.89, 8.88, 2.64], [2.35, 9.24, 5.25], [5.41, 9.02, 1.81], [7.77, 10.32, 7.05], [7.55, 5.34, 3.86], [10.18, 3.73, 4.89], [9.9, 5.65, 2.56], [3.41, 8.11, 10.05], [1.32, 5.67, 0.28], [0.14, 6.66, 5.87], [1.26, 4.59, 8.15], [9.49, 0.61, 9.18], [9.56, 0.35, 2.0], [4.41, 1.87, 4.86], [4.13, 5.56, 8.82], [0.02, 8.57, 3.48], [3.15, 9.79, 7.73], [7.16, 4.8, 0.8], [2.47, 6.38, 3.5]], "O": [[7.23, 9.7, 9.83], [9.53, 3.11, 0.41], [3.39, 6.93, 6.41], [7.78, 8.04, 5.17], [1.1, 7.46, 8.62], [1.45, 2.62, 9.81], [5.7, 7.78, 7.15], [0.32, 9.55, 7.23], [5.24, 6.97, 3.78], [4.9, 4.19, 3.04], [8.24, 4.94, 6.39], [7.21, 2.72, 5.83], [2.58, 3.88, 5.15], [9.73, 8.36, 0.16], [8.7, 7.96, 7.97], [8.61, 2.87, 3.15], [1.49, 3.8, 2.45], [9.91, 0.89, 5.06], [6.92, 1.85, 1.31], [9.2, 5.65, 9.43], [5.53, 0.7, 7.45], [6.42, 7.18, 9.93], [4.51, 6.18, 1.28], [4.75, 3.44, 0.35], [6.49, 4.97, 8.24], [1.74, 10.17, 10.28], [4.64, 0.72, 9.98], [7.17, 0.33, 3.76], [4.0, 1.36, 2.1], [9.26, 3.04, 7.68]]}}, "density": {"method": "The volume that VASP's r²SCAN+rVV10 gave after the learned potential's quench.", "known_error": "It was 4% from the measured density (root mean square) in 45 oxide glasses and dense films.", "g_per_cm3": 5.02}, "thermal_conductivity": {"method": "Calculated by the harmonic theory of Allen and Feldman, in r²SCAN+rVV10 without spin, by our plane-wave PAW DFT code. That relaxed the cell's atoms again at its volume, to 0.003 eV/Å, and found its force constants by perturbation theory, at 500 eV and Γ. They were interpolated to 4×4×4 wavevectors, with the long-ranged forces of the Born charges. A mode's diffusivity sums its couplings to the others by the heat flux, and we gave that sum's delta function a Gaussian's standard deviation of 1.5 meV, which is four spacings of the lower half of the modes. The modes have Bose–Einstein statistics, and the structure is frozen at every temperature. Anharmonicity, the long free paths of sound waves, any electrons' heat and a film's interfaces are left out.", "known_error": "It usually reads low, and it failed its check on films. For about 55 bulk oxide glasses at room temperature, it gave a median 0.8 of the measured value, and 0.65 to 1.1 for eight in ten. About a quarter of those were measured as diffusivities, which we multiplied by our own heat capacities. For 19 oxide and nitride films the median was 0.8 too, but that range was 0.5 to 1.6, and it predicted the changes between one laboratory's films no better than assuming none. In–Zn and In–Ga–Zn oxides read 0.45 to 0.75, and no oxide of Hf or Zr could be checked. Other temperatures are nearly unchecked, and the cold values can be much lower still, as Si₃N₄'s was at 100 K.", "at_300_k_w_per_m_k": 1.06, "along_x_y_and_z_at_300_k_w_per_m_k": [1.1, 1.07, 1.03], "by_temperature_w_per_m_k": {"100 K": 0.386, "150 K": 0.623, "200 K": 0.813, "250 K": 0.958, "300 K": 1.06, "400 K": 1.2, "500 K": 1.28, "600 K": 1.33}}, "dielectric_response": {"method": "Perturbation theory in r²SCAN+rVV10 by our DFT code, on a shifted 2×2×2 mesh, with the ions' part from the harmonic modes at Γ. One soft mode can dominate that part in a cell.", "known_error": "These weren't themselves checked against measurements. In 356 oxide cells both constants were a median 2% above those of a method in VASP, whose static constant erred by about 25% against measured oxides. That one was 1.6 to 1.8 times too high for five of nine films with much La or Zr, and only 0.4 to 0.6 of the four highest measured constants, those of Nb₂O₅, SrTa₂O₆, LaLuO₃ and a bismuth borate.", "electronic_dielectric_constant": 4.12, "static_dielectric_constant": 14.6, "mean_born_charges_e": {"Al": 2.77, "Hf": 4.55, "N": -2.62, "O": -2.24}}, "run_times": ["r²SCAN+rVV10 relaxation, perturbation theory with a field and Allen–Feldman sums in our DFT code (99 atoms): 392 s on 16 vCPUs (AMD EPYC)."]}